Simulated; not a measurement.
{"formula": "LaSiP3", "space_group": "P2_1/c", "property": "a calculation that gave no result", "of": {"calculation": "a search for hops corrected by DFT", "settings": {"ion": "La", "by": "interstitial", "directions": 1}}, "method": {"name": "a search for hops corrected by DFT, for the crystal as relaxed in r²SCAN", "program": "UPET 0.3.1, and the DFT code"}, "structure": {"cell": {"a": 4.359, "b": 12.88, "c": 7.904, "beta": 93.62}, "sites": [["La", "4e", 0.1724, 0.1876, 0.0402], ["Si", "4e", 0.4724, 0.5542, 0.82], ["P", "4e", 0.1601, 0.058, 0.4555], ["P", "4e", 0.3213, 0.7099, 0.7429], ["P", "4e", 0.3321, 0.526, 0.3986]], "relaxed_in": "r²SCAN", "starting_structure": "a calculated one from the Open Quantum Materials Database"}, "ground_state": {"method": "r²SCAN", "program": "dft", "energy_above_hull_meV_per_atom": 5, "magnetic_order": "none"}, "notes_on_the_results": {"notes": ["No barrier is given for interstitial La, since one candidate hop's saddle wasn't reached or wasn't sought, and the learned potential's rough energy halfway along it, 1.09 eV in this supercell, leaves open that this hop gives a lower path, once 0.31 eV is allowed for that energy's error. The search ran in the learned potential PET-OMat, in a supercell of 80 atoms that repeats every 11.4 Å, with the crystal's lattice held. The interstitial is made by adding La³⁺, against a uniform background charge. A real interstitial may take a lower charge than that. As the potential relaxes it in this supercell, without DFT, the interstitial can rest in several forms. The lowest turned up only along one of the paths, and is at (0.05, 0.11, 0.44), with 5 P at 2.83 to 3.13 Å and 3 Si at 3.01 to 3.25 Å (2 atoms of P and Si have moved up to 2.8 Å). Form A, which is 0.20 eV higher, is at (0.34, 0.64, 0.10), with 6 P at 2.67 to 3.10 Å and 2 Si at 2.87 Å. Form B, which is 0.40 eV higher, is at (0.12, 0.61, 0.09), with 5 P at 2.81 to 3.04 Å and 2 Si at 3.02 Å (1 atom of P has moved 1.7 Å). Energies are counted from the interstitial's lowest form, and the potential's values, in the same supercell, are in brackets. Those values, all of the potential's other figures below and the lengths of the hops come from structures that the potential relaxed and DFT didn't. The interstitial's hops calculated in r²SCAN are one from form A to form B, of 3.39 Å, with its saddle at 0.34 eV (0.85); one from form A to form B, of 5.36 Å, at 0.34 eV (0.85). The potential's own energies, on structures that it relaxed and DFT didn't, give 0.85 eV in this supercell. Taken as they stand, DFT's give a path along a at 0.34 eV. That figure fails a check, so it may be far off, and doesn't count as a value. Within one search, any second potential only recalculates the energies, with no atom moved, and its figures aren't given here.", "The remaining notes are on the crystal's structure and ground state.", "The crystal lies 5 meV per atom above another structure of this formula, one from the Materials Project in space group Pna2_1.", "At its size, the gap in r²SCAN is typically 20 to 40% too narrow, by our tests, and can be under half the real one."]}, "run_times": {"this_calculation": ["The learned potential PET-MAD, relaxations and nudged elastic bands for an interstitial's hops, then single points of the smaller cell in PET-OMat (81 atoms, at least 13 paths, minima and saddles relaxed again with 321 atoms): 4.2 h on 16 vCPUs (AMD EPYC).", "The learned potential PET-OMat, relaxations and nudged elastic bands for an interstitial's hops, then single points of the smaller cell in PET-MAD (81 atoms, at least 21 paths, minima and saddles relaxed again with 321 atoms): 4.2 h on 16 vCPUs (AMD EPYC).", "The learned potential PET-OMat, finite-difference Hessian to precondition DFT's steps, 3 runs (81 atoms): 57 to 60 s each on 4 vCPUs (AMD EPYC), summing to 2.9 min.", "r²SCAN single point, 14 runs (81 atoms, 4 k-points, charged cell): 15 to 22 s each on 16 vCPUs, summing to 4.2 min.", "Together these used 135 vCPU-hours."]}}